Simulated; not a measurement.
{"formula": "Ba2Pt", "space_group": "R-3m", "property": "pair of antisites", "of": {"defect": "Ba and Pt on each other's sites", "charge": 0}, "method": {"name": "r²SCAN+rVV10 supercell, relaxed in a fixed cell", "program": "dft", "known_error": "It wasn't checked against measurement; in our tests larger cells changed it by up to 0.52 eV, and may change it by more where the two atoms aren't neighbours or leave their sites."}, "notes": ["Two nearby atoms of unlike elements, from among Ba and Pt, were exchanged in a supercell of 48 atoms that repeats every 12.9 Å, and all atoms were relaxed in the fixed cell.", "The values leave out spin–orbit coupling."], "caution": "The crystal's structure or ground state is in some doubt; see the notes after the results.", "structure": {"cell": {"a": 4.553, "c": 22.26}, "sites": [["Ba", "6c", 0, 0, 0.2583], ["Pt", "3a", 0, 0, 0]], "relaxed_in": "r²SCAN+rVV10", "starting_structure": "a calculated one from the Materials Cloud three-dimensional crystals database, as copied in the data set Massive Atomic Diversity"}, "values": {"energy_to_exchange_two_nearby_atoms_eV": 4.87}, "ground_state": {"method": "r²SCAN+rVV10", "program": "dft", "energy_above_hull_meV_per_atom": 0, "magnetic_order": "none"}, "notes_on_the_results": {"notes": ["The cheapest pair that stays exchanged is Ba–Pt (5.52 Å), whose exchange takes 4.87 eV.", "The mean distance to the atoms that were nearest to each site goes from 3.12 to 2.66 Å with Pt on Ba's site (3 Pt) and from 3.12 to 3.89 Å with Ba on Pt's site (6 Ba, which end at 3.43 to 4.39 Å). Those atoms are each site's nearest before the swap, and needn't be so afterwards. The distances that shorten by 0.4 Å or more, to under 3.6 Å, are 2 Ba–Pt from 4.25 to 3.09 Å, 2 Ba–Pt from 4.55 to 3.13 Å, 2 Pt–Pt from 3.12 to 2.63 Å and 1 Ba–Pt from 4.25 to 3.42 Å. In all, 2 Pt and 4 Ba move by 0.7 to 1.4 Å.", "It has a moment of 0.52 μB.", "A learned potential (PET-OMat) gave DFT its first guesses. It also pushed the atoms around this pair to look for other minima, and the lowest that it reached in that way led DFT to the form that counts. Also relaxed: Ba–Pt (5.52 Å) from its first guess, 0.09 eV higher; Ba–Pt (5.75 Å) from a pushed guess, 0.22 eV higher; Ba–Pt (5.75 Å) from its first guess, 0.56 eV higher. Part of that comparison is only on the relaxation's coarser k-points. Ba–Pt (3.12 Å) doesn't count, since on relaxing one of the two atoms goes back to its own site. But the exchange of Ba–Pt (3.12 Å) then leaves another defect, with an atom of Pt 4.5 Å from the nearest Pt site. That takes only about 0.4 eV, on the relaxation's k-points and with no further check, so the crystal may disorder more easily than its swap suggests.", "The remaining notes are on the crystal's structure and ground state.", "Only estimates put some other structures of this formula higher, so one may still be lower. They rest partly on a stored DFT result in the DFT code's r²SCAN, shifted by a fit to the scale of the DFT code's r²SCAN+rVV10, and partly on a structure that a learned potential relaxed, and DFT didn't."]}, "run_times": {"this_property": ["The learned potential PET-OMat, relaxations of a supercell with an antisite pair, 2 runs (48 atoms): 29 s (1 defect position) and 46 s (2 defect positions) on 16 vCPUs (AMD EPYC).", "r²SCAN+rVV10 relaxation in a fixed cell, 11 runs (48 atoms, 3×3×3 k-mesh): from 69 s (5 steps) to 27 min (spin-polarised, 5 steps) on 16 vCPUs (AMD EPYC), summing to 98 min.", "r²SCAN+rVV10 single point, 11 runs (48 atoms, spin-polarised): from 4.2 min (3×3×3 k-mesh) to 42 min (80 k-points) on 16 vCPUs (AMD EPYC), summing to 3.2 h.", "r²SCAN+rVV10 single point, 2 runs (3 atoms): 8 s (432 k-points) and 30 s (1,280 k-points) on 4 vCPUs (AMD EPYC).", "Together these used 78 vCPU-hours.", "Its runs, timed or not, include those on the perfect crystal."]}}